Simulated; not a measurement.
{"formula": "Y4CuTe", "space_group": "Pnma", "property": "relaxed structure and formation energy", "method": {"name": "r²SCAN", "program": "dft", "known_error": "On alloys and other crystals with few anions or none in our tests, it missed measured formation enthalpies by 0.05 eV per atom and volumes by 1.5% on average. Its competing phases and elements may have used any of our builds. Put on one zero, their energies agreed within 0.13 meV per atom in nine of ten, but about one magnetic run in fifty ended in another state."}, "notes": ["The values with spin–orbit coupling rest on a further run, with no atom moved and the spins started along c. All the others leave it out.", "The hull is built from a list of measured and predicted phases of these elements, in the same method. Most of those were relaxed by a learned potential and then loosely by DFT, which in a few left the potential's cell as it was.", "In our tests the cohesive energies of 22 transition metals missed by 0.4 eV per atom on average, and a compound carries its elements' errors in proportion.", "The states at the Fermi level are averaged over about 0.1 eV.", "A label such as Y1 counts that element's sites, in the structure's order.", "The formation energy is relative to hcp Y (ferromagnetic in r²SCAN, unlike the real metal; the moments lower that metal by about 40 meV per Y atom), fcc Cu and trigonal Te.", "Our list of phases has no other structure of this formula, so none was compared.", "r²SCAN can give a metal moments that are too large, or that the real one lacks, and can choose the wrong order."], "caution": "Some of these results are doubtful; see the notes after them.", "structure": {"cell": {"a": 8.374, "b": 3.973, "c": 19.348}, "sites": [["Y", "4c", 0.0318, 0.25, 0.2189], ["Y", "4c", -0.0068, 0.25, 0.931], ["Y", "4c", 0.1401, 0.25, 0.4472], ["Y", "4c", 0.1488, 0.25, 0.6478], ["Cu", "4c", 0.2526, 0.25, 0.0507], ["Te", "4c", 0.2655, 0.25, 0.8137]], "relaxed_in": "r²SCAN", "before_relaxation": {"source": "a calculated one from the Alexandria database", "space_group": "Pnma", "cell": {"a": 8.371, "b": 3.956, "c": 19.423}, "sites": [["Y", "4c", 0.0132, 0.25, 0.2173], ["Y", "4c", 0.0266, 0.25, 0.9301], ["Y", "4c", 0.1224, 0.25, 0.444], ["Y", "4c", 0.1644, 0.25, 0.6475], ["Cu", "4c", 0.2388, 0.25, 0.0496], ["Te", "4c", 0.2859, 0.25, 0.8117]]}}, "values": {"formation_energy_eV_per_atom": -0.579, "energy_above_hull_meV_per_atom": 38, "cohesive_energy_eV_per_atom": 4.35, "band_gap_eV": 0.0, "states_at_fermi_level_per_eV_per_atom": 0.72, "unenhanced_sommerfeld_coefficient_mJ_per_K2_per_mol_of_atoms": 1.69, "density_g_per_cm3": 5.64, "volume_Å3_per_atom": 26.82, "magnetic_order": "ferromagnetic", "kind_of_order_is_decided_in_this_method": false, "net_moment_μB_per_formula_unit": 1.73, "formation_energy_with_spin_orbit_eV_per_atom": -0.576, "band_gap_with_spin_orbit_eV": 0.0, "states_at_fermi_level_with_spin_orbit_per_eV_per_atom": 0.71, "dimensions_of_bonding": 3, "is_polar": false, "nearest_neighbours_Å": {"Y–Cu": 2.86, "Y–Te": 3.19}, "neighbours": {"Y1": "4 Te (2 at 3.19 and 2 at 3.25 Å), 6 Y (2 at 3.52, 2 at 3.59 and 2 at 3.60 Å) and 1 Cu at 3.74 Å", "Y2": "3 Cu (2 at 2.88 and 1 at 3.17 Å), 1 Te at 3.22 Å and 8 Y at 3.26 to 3.78 Å", "Y3": "3 Cu (2 at 2.96 and 1 at 3.25 Å), 2 Te at 3.35 Å and 8 Y at 3.63 to 3.88 Å", "Y4": "2 Cu at 2.86 Å (88° apart), 7 Y at 3.26 to 3.63 Å and 2 Te at 3.29 and 3.36 Å", "Cu": "9 Y (8 at 2.86 to 3.25 and 1 at 3.74 Å)", "Te": "9 Y at 3.19 to 3.36 Å"}, "shortest_distances_of_other_pairs_Å": {"Cu–Cu": 3.97}, "lowest_mixture_of_other_formulas": [{"formula": "Y7Cu2Te2", "space_group": "Imm2", "share_of_atoms": 0.917, "formation_energy_eV_per_atom": -0.673, "structure_is_from": "Alexandria"}, {"formula": "Y", "share_of_atoms": 0.083}], "energy_above_that_mixture_meV_per_atom": 38}, "notes_on_the_results": {"notes": ["DFT reaches this structure both by itself and after a learned potential has taken the relaxation's first steps. No distortion of lower symmetry was looked for, except any that an order of spins or orbitals brings, so the crystal may be unstable against one.", "Through its 4 Te, Y1 shares edges with 8 Y, and corners with 16 Y (Y–Te–Y 66 to 142°). Through its 1 Te, Y2 shares corners with 8 Y (Y–Te–Y 66 to 141°). Through their 2 Te, Y3 and Y4 each share edges with 2 Y, and corners with 12 Y (Y–Te–Y 66 to 144°). That count leaves out Cu.", "The relaxed crystal is itself among the listed phases, one from Alexandria.", "The magnetic order is undecided, since the lowest states are too close to rank with confidence."]}, "run_times": {"relaxation_and_ground_state": ["The learned potential PET-MAD, first guess at the structure, which DFT may not use (24 atoms): 17 s on 4 vCPUs (Intel Xeon).", "r²SCAN single point, 33 runs: from 30 s (24 atoms, 72 k-points, light settings) to 61 min (24 atoms, 72 k-points, spin-polarised, light settings) on 4 vCPUs, summing to 5.4 h.", "r²SCAN single point, 5 runs (spin-polarised, light settings): from 5 s to 10 s (both of those: 24 atoms, 72 k-points) on one H100 GPU, summing to 37 s.", "r²SCAN single point, 8 runs (24 atoms, spin-polarised): from 99 s to 14 min (both of those: 72 k-points, light settings) on 16 vCPUs, summing to 39 min.", "r²SCAN relaxation (24 atoms, 64 k-points, spin-polarised, 5 steps): 16 min on 4 vCPUs (Intel Xeon Platinum 8488C).", "r²SCAN relaxation, 3 runs (24 atoms, spin-polarised): from 2.9 min (30 k-points, 7 steps) to 12 min (64 k-points, 6 steps) on 16 vCPUs (Intel Xeon), summing to 21 min.", "r²SCAN single point with band energies (24 atoms, 144 k-points, bands at 96 k-points, spin-polarised): 7 s on one H100 GPU.", "r²SCAN single point with density of states (24 atoms, 32 k-points, 256-point k-mesh for the density of states, spin-polarised): 5 s on one H100 GPU.", "r²SCAN+SOC single point with density of states (24 atoms, 32 k-points, 256-point k-mesh for the density of states): 45 s on one H100 GPU.", "Together these used 39 vCPU-hours and 95 s of an H100."]}}